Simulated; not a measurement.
{"formula": "AgCuNiF6", "space_group": "P-1", "property": "relaxed structure and formation energy", "method": {"name": "r²SCAN+U (U = 3 eV on Cu and 2.4 eV on Ni)", "program": "dft", "known_error": "On oxides, oxysalts and halides of mono- and divalent Cu in our tests, each left out of the fit of its elements' energies, it missed measured formation enthalpies by 0.02 eV per atom on average. Its competing phases and elements may have used any of our builds. Put on one zero, their energies agreed within 0.13 meV per atom in nine of ten, but about one magnetic run in fifty ended in another state."}, "notes": ["A learned potential took the relaxation's first steps, and DFT finished it. No distortion of lower symmetry was looked for, except any that an order of spins or orbitals brings, so the crystal may be unstable against one.", "The hull is built from a list of measured and predicted phases of these elements, in the same method. Most of those were relaxed by a learned potential and then loosely by DFT, which in a few left the potential's cell as it was.", "The energies of the metals with a U, and of O₂, F₂ and Cl₂, each have a shift that is fitted to measured formation enthalpies.", "In our tests on fluorides of Cr and Co, the method favoured the metal's higher valence by about 0.2 eV per metal atom, which bears on the energy above the hull.", "A label such as Ag1 counts that element's sites, in the structure's order.", "The formation energy is relative to fcc Ag, Cu's fitted energy, Ni's fitted energy and F₂'s fitted energy.", "Our list of phases has no other structure of this formula, so none was compared.", "r²SCAN+U can choose the wrong magnetic order, or give one to a crystal that really has none.", "Where Cu is beyond divalent, the gap and the moments can be false: r²SCAN with a U gave both to LaCuO₃, whose films are paramagnetic metals (Wang et al., arXiv:2504.07369, 2025).", "With a U, an order of the d orbitals can distort a crystal far more than it really does."], "caution": "Some of these results are doubtful; see the notes after them.", "values": {"formation_energy_eV_per_atom": -1.818, "energy_above_hull_meV_per_atom": 25, "band_gap_eV": 0.59, "gap_is_direct": false, "least_direct_gap_eV": 0.93, "density_g_per_cm3": 5.05, "volume_Å3_per_atom": 12.57, "magnetic_order": "ferrimagnetic", "kind_of_order_is_decided_in_this_method": false, "net_moment_μB_per_formula_unit": 2.0, "dimensions_of_bonding": 3, "is_polar": false, "nearest_neighbours_Å": {"Cu–F": 1.87, "Ni–F": 1.99, "Ag–F": 2.11}, "neighbours": {"Ag1 and Ag2": "6 F (4 at 2.11 to 2.14 and 2 at 2.54 Å) [AgF₆ octahedron, uneven bonds, angles 87 to 93°]", "Cu": "6 F at 1.87 to 2.13 Å [CuF₆ octahedron, uneven bonds, angles 79 to 96°]", "Ni": "6 F (3 at 1.99 and 3 at 2.00 Å) [NiF₆ octahedron, angles 82 to 95°]", "F1 and F6": "1 Cu at 1.87 Å, 1 Ni at 1.99 Å (Cu–F–Ni 101°) and 1 Ag at 2.54 Å", "F2, F3, F4 and F5": "1 Ni at 1.99 to 2.00 Å, 1 Ag at 2.11 to 2.14 Å and 1 Cu at 2.08 to 2.13 Å"}, "shortest_distances_of_other_pairs_Å": {"Cu–Ni": 2.97, "Ag–Ni": 3.69, "Ag–Cu": 3.76}, "lowest_mixture_of_other_formulas": [{"formula": "AgF2", "space_group": "Pbca", "share_of_atoms": 0.333, "formation_energy_eV_per_atom": -1.342, "structure_is_from": "the Materials Project"}, {"formula": "CuF2", "space_group": "P2_1/c", "share_of_atoms": 0.333, "formation_energy_eV_per_atom": -1.878, "structure_is_from": "the Materials Project"}, {"formula": "NiF2", "space_group": "P4_2/mnm", "share_of_atoms": 0.333, "formation_energy_eV_per_atom": -2.309, "structure_is_from": "the Materials Project"}], "energy_above_that_mixture_meV_per_atom": 25}, "structure": {"cell": {"a": 5.09, "b": 5.278, "c": 9.572, "alpha": 88.94, "beta": 88.37, "gamma": 61.63}, "sites": [["Ag", "1a", 0, 0, 0], ["Ag", "1b", 0, 0, 0.5], ["Cu", "2i", 0.3126, 0.3724, 0.2503], ["Ni", "2i", 0.3526, 0.2948, 0.7498], ["F", "2i", 0.005, 0.6002, 0.8539], ["F", "2i", 0.0366, 0.3033, 0.6282], ["F", "2i", 0.3259, 0.0236, 0.3611], ["F", "2i", 0.3386, 0.6921, 0.1301], ["F", "2i", 0.3464, 0.9787, 0.8637], ["F", "2i", 0.3972, 0.6016, 0.6446]], "relaxed_in": "r²SCAN+U (U = 3 eV on Cu and 2.4 eV on Ni)", "before_relaxation": {"source": "a calculated one from the Alexandria database", "space_group": "P-31c", "cell": {"a": 5.255, "c": 9.896}, "sites": [["Ag", "2b", 0, 0, 0], ["Cu", "2c", "1/3", "2/3", 0.25], ["Ni", "2d", "2/3", "1/3", 0.25], ["F", "12i", 0.0082, 0.3632, 0.1411]]}}, "notes_on_the_results": {"notes": ["The crystal's structure is within 0.1 Å of space group C2/c.", "The crystal's relaxation began in space group P-31c with 18 atoms in the primitive cell, and didn't keep that symmetry.", "Through its 6 F, each Ag shares corners with 6 Cu and 6 Ni. Through its 6 F, Cu shares edges with 3 Ni, and corners with 6 Ag. Through its 6 F, Ni shares edges with 3 Cu, and corners with 6 Ag.", "The magnetic order is undecided, since the lowest states are too close to rank with confidence.", "The gap depends on the order: in r²SCAN+U and on the same k-points, another state, with opposed spins and no net moment, has a gap that is 0.23 eV wider.", "Occupations of the d shells' natural orbitals, out of 1 for each spin, with U = 3 eV on Cu and 2.4 eV on Ni: Cu, majority 1.00 × 2, 0.99 × 3 and minority 1.00 × 4, 0.21; Ni, majority 1.00 × 3, 0.99, 0.98 and minority 1.00 × 3, 0.11 × 2.", "The electrons with a U may settle in several states, and this is the lowest that a search found in this cell. The orbitals with a U have less symmetry than the starting structure, and the atoms were free to follow.", "The band gap runs from the top of the valence bands at Γ in the minority spin to the bottom of the conduction bands at a point near k = (0.41, 0.21, −0.28) in the other. The least direct gap within one spin lies at a point near k = (0.37, 0.19, −0.42). Here k is in the reciprocal axes of the conventional cell.", "The crystal has moments on Ag, which has no U, and in our tests on such compounds the gap in r²SCAN+U was typically a third of HSE06's."]}, "run_times": {"relaxation_and_ground_state": ["The learned potential PET-OMat, first guess at the structure, which DFT may not use (18 atoms): 10 s on 4 vCPUs (Intel Xeon).", "r²SCAN+U single point, 10 runs (18 atoms, spin-polarised): from 17 s (24 k-points, light settings) to 62 s (42 k-points) on 4 vCPUs (AMD EPYC), summing to 6.7 min.", "r²SCAN+U single point, 64 runs: from 11 s (18 atoms, 96 k-points, light settings) to 49 s (36 atoms, 48 k-points, spin-polarised, light settings) on 16 vCPUs, summing to 37 min.", "r²SCAN+U search for the lowest filling of the orbitals, 3 runs (18 atoms, 12 k-points, spin-polarised, light settings): 15 s to 9.8 min each on 4 vCPUs (AMD EPYC), summing to 19 min.", "r²SCAN+U relaxation, 8 runs (spin-polarised): from 34 s (18 atoms, 168 k-points, 2 steps) to 3.5 min (18 atoms, 108 k-points, 16 steps) on 16 vCPUs (AMD EPYC), summing to 12 min.", "r²SCAN+U single point with band energies, 3 runs (18 atoms, 192 k-points, spin-polarised): from 33 s (bands at 37 k-points) to 65 s (bands at 306 k-points) on 16 vCPUs (AMD EPYC), summing to 2.2 min.", "Together these used 16 vCPU-hours."]}}